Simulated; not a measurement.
{"formula": "CsRbAuBr", "space_group": "R3m", "property": "electric field gradients and quadrupole couplings", "method": {"name": "r²SCAN+rVV10", "program": "dft", "known_error": "These runs use's own PAW data, which differ from the ground state's."}, "notes": ["The gradients are for atoms at rest. Vzz is the tensor's principal value of largest size. A coupling is the size of eQVzz/h, for the isotope's tabulated quadrupole moment Q (Stone, IAEA, INDC(NDS)-0833, 2021).", "Spin–orbit coupling is left out, which can move the gradients at and beside Au. In our tests it moved some heavy elements' by next to nothing, and Bi's in Bi₂Se₃ by over half.", "The remaining notes are on the crystal's structure and ground state.", "In our tests on compounds of Rh, Ir, Pd, Pt or Au with oxygen or a halogen, the gap in r²SCAN+rVV10 was typically 30 to 50% narrower than HSE06's, which may itself be too wide."], "values": {"sites": {"Cs": {"Vzz_1e21_V_per_m2": -2.32, "asymmetry": 0.0, "isotope": "133Cs", "quadrupole_coupling_size_MHz": 0.193, "highest_NQR_line_MHz": 0.041}, "Rb": {"Vzz_1e21_V_per_m2": 0.56, "asymmetry": 0.0, "isotope": "87Rb", "quadrupole_coupling_size_MHz": 1.8, "highest_NQR_line_MHz": 0.899}, "Au": {"Vzz_1e21_V_per_m2": 0.52, "asymmetry": 0.0, "Vzz_axis": "along c", "isotope": "197Au", "quadrupole_coupling_size_MHz": 6.92, "highest_NQR_line_MHz": 3.46}, "Br": {"Vzz_1e21_V_per_m2": 0.166, "asymmetry": 0.0, "isotope": "79Br", "quadrupole_coupling_size_MHz": 1.24, "highest_NQR_line_MHz": 0.619}}}, "structure": {"cell": {"a": 4.928, "c": 24.638}, "sites": [["Cs", "3a", 0, 0, 0], ["Rb", "3a", 0, 0, 0.4994], ["Au", "3a", 0, 0, 0.2463], ["Br", "3a", 0, 0, 0.7554]], "relaxed_in": "r²SCAN+rVV10", "starting_structure": "a calculated one from the Alexandria database"}, "ground_state": {"method": "r²SCAN+rVV10", "program": "dft", "energy_above_hull_meV_per_atom": 74, "magnetic_order": "none"}, "notes_on_the_results": {"notes": ["By Löwdin's projections in the DFT code, Au's d orbitals hold 9.89 electrons, and dxy + dx²−y² − (dxz + dyz)/2 − dz² is 0.00, with z along the axis of Vzz. These counts move charge from anions to cations, so they compare only between sites with like neighbours, and to about 0.03 electron. A positive imbalance makes Vzz more positive, but uneven p orbitals, which aren't counted, often outweigh it.", "The gradient at Au is less sure than the known error says. Those of linear gold(I) were 11 to 38% too small, and those of square-planar gold(III) up to 1.9 mm/s off, most of all where the measured one is near zero."]}, "run_times": {"this_property": ["r²SCAN+rVV10 single point with electric field gradients (4 atoms, 256 k-points): 13 s on 4 vCPUs (Intel Xeon).", "r²SCAN+rVV10 single point (4 atoms, 256 k-points): 23 s on 4 vCPUs (Intel Xeon).", "Together these used 2.4 vCPU-minutes."]}}